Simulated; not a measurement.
{"formula": "BaMgF4", "space_group": "Cmc2_1", "property": "point defect", "of": {"defect": "Li on Mg's site"}, "method": {"name": "r²SCAN supercell at one k-point, searched from several starting structures in PBEsol, relaxed in VASP, given its energies by single points in our DFT code, corrected for its size, and set against HSE06's band edges", "program": "VASP 6.6.1 for the supercells' structures, with our DFT code for their energies, our DFT code for the band edges and the permittivity, and pydefect 0.10.1 for the correction", "known_error": "Twenty-four acceptors' levels were 0.26 eV from measured ones on average, and mostly too deep; formation energies were 0.5 eV off for Schottky and Frenkel pairs, nearly all in halides, and a like calculation of neutral oxygen vacancies was 0.8 eV off. All those tests but the oxygen vacancies' had VASP's energies for the supercells, and not our DFT code's. The cells weren't relaxed again in our DFT code, which would usually change the energies only slightly. A capture's relaxation and emission peak are more sensitive to that."}, "notes": ["Charges from +3 to −1 were calculated, in a supercell of 48 atoms whose images lie 9.5 Å apart. There, at one mean-value k-point, away from Γ, VASP relaxed 19 defect structures with PBEsol, and then, with r²SCAN, the best at each charge that the defect held. A relaxation stops, often at its first step in the second functional, once it is predicted to gain under 4 meV more in the first or 8 meV in the second, and that gain is counted. One that runs out of steps may have up to 50 meV left. The size correction (after Kumagai and Oba) uses a static permittivity of 8.0 to 15.4 by axis.", "The remaining notes are on the crystal's structure and ground state.", "The gap of a halide in r²SCAN is typically 25 to 35% too narrow, by our tests."], "caution": "Some of these results are doubtful; see the notes after them.", "values": {"host_band_gap_eV": 9.31, "stable_charges": [1, 0, -1], "transition_levels": [{"charges": "+1/0", "above_valence_band_eV": 0.25, "below_conduction_band_eV": 9.07}, {"charges": "0/-1", "above_valence_band_eV": 1.5, "below_conduction_band_eV": 7.82}], "formation_energy_with_fermi_level_at_valence_band_top_eV": {"+1": null, "0": 1.82, "-1": 3.31}, "formation_energy_with_fermi_level_in_mid_gap_eV": -1.34, "growth_for_these_energies": {"favours_the_defect": "most", "chemical_potentials_from_elements_at_0_K_eV": {"Li": -5.34, "Mg": -9.39}, "in_equilibrium_with": ["F₂ gas at 1000 K and 1 bar", "solid BaF₂ from the Materials Project", "solid Ba₂Mg₃F₁₀ from the Materials Project", "solid LiBaF₃ from the Materials Project"]}, "unpaired_electrons": {"+1": null, "0": 1, "-1": 0}, "capture_of_a_carrier": {"charge_before": 0, "captures": "electron", "zero_phonon_line_eV": 7.82, "relaxation_energy_eV": 2.74, "mean_phonon_energy_meV": 50, "huang_rhys_factor": 55.1, "classical_barrier_to_nonradiative_capture_eV": 2.36, "emission_peak_if_radiative_eV": 5.08, "emission_width_at_300_K_eV": 1.01}}, "structure": {"cell": {"a": 4.124, "b": 14.477, "c": 5.819}, "sites": [["Ba", "4a", 0, 0.148, 0], ["Mg", "4a", 0, 0.4141, 0.0366], ["F", "4a", 0, 0.079, 0.5453], ["F", "4a", 0, 0.3039, 0.2337], ["F", "4a", 0, 0.333, 0.772], ["F", "4a", 0, 0.4753, 0.3462]], "relaxed_in": "r²SCAN", "starting_structure": "a measured one from the Crystallography Open Database"}, "ground_state": {"method": "r²SCAN", "program": "our DFT code", "energy_above_hull_meV_per_atom": 4, "magnetic_order": "none"}, "notes_on_the_results": {"notes": ["Aligned by the mean electrostatic potential, HSE06's valence-band top lies 1.07 eV below r²SCAN's, and its conduction-band bottom 0.29 eV above r²SCAN's, whose gap is 7.95 eV with the supercell's settings. Unless it is said below, a deep level stays put while those edges move, so its depth changes by that edge's shift.", "The formation energies and levels are from single points in our DFT code with r²SCAN, at the same k-point, on the structures that VASP relaxed: the perfect cell's and the defect's at charges of +1, 0 and −1. The elements' energies are our DFT code's too, as the chemical potentials are. The structures, the spins, the orbitals that decide which states count and the relaxation that follows a capture are VASP's. So are r²SCAN's own gap and band edges above, and the energy by which the perfect crystal traps a carrier, which therefore compares only roughly with the energies here.", "At a charge of −1, it has 5 F at 1.94 to 2.08 Å, where Mg had 6 F at 1.94 to 2.07 Å (of which 1 F is now 2.45 Å away). At a charge of 0, with one unpaired electron and 89% of the atoms' spin on two F, it has 5 F at 1.86 to 2.09 Å, where Mg had 6 F at 1.94 to 2.07 Å (of which 1 F is now 2.33 Å away). At a charge of +1, it has 4 F at 1.79 to 2.03 Å, where Mg had 6 F at 1.94 to 2.07 Å (of which 2 F are now 2.21 to 2.38 Å away), and lies 0.4 Å off the site, and one F atom has moved 1.0 Å off its site.", "These energies put the crystal 4 meV per atom above its competing phases of other formulas, which is within the functional's error, so it is taken as level with them, which narrows the chemical potentials' range or fixes them.", "At a charge of 0 the defect can capture an electron from the conduction-band bottom, which frees 7.82 eV. The atoms then move, by 7.1 amu^½ Å in mass-weighted distance, and give 2.74 eV to phonons, so the emission peaks at 5.08 eV. Of that relaxation, 0.84 eV is the correction for the cell's size, mostly for the ions' polarisation beyond it. The motion and its forces are only those within the cell. By the forces that set off that motion, the phonons' mean energy is 50 meV, and so the Huang–Rhys factor is 55. That makes the band 0.87 eV wide at half its height in the cold, and 1.01 eV at 300 K. The two states' parabolas cross 2.4 eV up, which is the classical barrier to capture without light. Any error in HSE06's gap passes into these energies. Stiff modes rule the phonons' mean energy, so the Huang–Rhys factor is a lower bound. The electron is taken from its band's edge, though by this method it first traps itself in this crystal, by 0.46 eV, which would lower the zero-phonon line by as much. In our tests in GaN, this method's emission peaks were 0.15 to 0.9 eV too low.", "F₂ is taken as no richer than at 1000 K and 1 bar, and all else is at 0 K. With the Fermi level less than 6.00 eV below the conduction-band bottom its energy is below zero, so it would form until it had pushed the Fermi level back.", "The level (+1/0) lies inside r²SCAN's own valence band, and would leave the gap if it moved with that edge to HSE06's. By this method, the last hole at a charge of +1 is bound hardly more deeply, if at all, than one that traps itself in the perfect crystal, which gains 1.96 eV with its self-interaction avoided. So it may belong or pass to the host, and that charge may not be stable. This Li has no valence electron left to give once the defect's charge is −1, so at +1 the further holes are on the host's atoms. Only the nearest neighbours are listed, so longer bonds may be left out. HSE06 often makes so wide a gap too narrow, by a few tenths of an eV or, in the widest, by over 2 eV, so levels may lie further from one edge or both than is given, and one just inside the true gap may be missed. The edges' error also passes into the formation energies of charged states, and of those with a shallow or localised carrier.", "With two or more holes, this defect may have a lower structure than the search found, since the atoms around it can then bond or move in more ways than were tried. So the values that this is likeliest to change aren't given, and the others are for the structures that were found."]}, "run_times": {"this_property": ["Our DFT code, r²SCAN single point, 5 runs: from 9 s (12 atoms, 48 k-points) to 47 s (48 atoms, 1 k-point, spin-polarised) on 4 vCPUs, summing to 2.5 min.", "Our DFT code, HSE06 single point with band energies (12 atoms, 36 k-points, bands at 3 k-points): 46 s on 16 vCPUs (AMD EPYC).", "Our DFT code, r²SCAN single point with band energies (12 atoms, 135 k-points, bands at 4 k-points): 18 s on 4 vCPUs (AMD EPYC).", "Our DFT code, r²SCAN DFPT Γ-point phonons, permittivity and Born charges with their ground state (12 atoms, 48 k-points, further k-points of its own for the field's response): 18 s on 16 vCPUs (AMD EPYC).", "pydefect, finite-size charge corrections, 20 runs: 2 to 3 s each on 4 vCPUs (AMD EPYC), summing to 54 s.", "Its runs, timed or not, include those on the perfect crystal, and any on an element, but not those behind its hull of competing phases."]}}